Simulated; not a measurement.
{"formula": "K2Cd(SeO3)2", "space_group": "R-3m", "property": "point defect", "of": {"defect": "K on Cd's site"}, "method": {"name": "r²SCAN supercell at one k-point, searched from several starting structures in PBEsol, corrected for its size, and set against HSE06's band edges", "program": "VASP 6.6.1, with our DFT code for the band edges and the permittivity, and pydefect 0.10.1 for the correction", "known_error": "This sort of defect wasn't checked systematically, but donors' levels deeper than 0.1 eV were 0.4 eV from measured ones on average, and anion vacancies' 0.6 eV, and localised holes were up to 0.8 eV too deep; formation energies were 0.5 eV off for Schottky and Frenkel pairs, nearly all in halides, and a like calculation of neutral oxygen vacancies was 0.8 eV off."}, "notes": ["Charges from +1 to −1 were calculated, in a supercell of 66 atoms whose images lie 10.7 Å apart. There, at one mean-value k-point, away from Γ, VASP relaxed ten defect structures with PBEsol, and then, with r²SCAN, the best at each charge that the defect held. A relaxation stops, often at its first step in the second functional, once it is predicted to gain under 4 meV more in the first or 8 meV in the second, and that gain is counted. One that runs out of steps may have up to 50 meV left. The size correction (after Kumagai and Oba) uses a static permittivity of 5.0 to 10.4 by axis.", "The remaining notes are on the crystal's structure and ground state.", "The gap in r²SCAN is typically 20 to 30% too narrow, by our tests."], "caution": "Some of these results are doubtful; see the notes after them.", "values": {"host_band_gap_eV": 5.47, "stable_charges": [0, -1], "further_charges_may_be_stable": true, "transition_levels": [{"charges": "0/-1", "above_valence_band_eV": 1.37, "below_conduction_band_eV": 4.1, "kind": "hole localised at the defect"}], "formation_energy_with_fermi_level_at_valence_band_top_eV": {"0": 1.55, "-1": 2.93}, "formation_energy_with_fermi_level_in_mid_gap_eV": 0.19, "growth_for_these_energies": {"favours_the_defect": "most", "chemical_potentials_from_elements_at_0_K_eV": {"K": -2.87, "Cd": -2.02}, "in_equilibrium_with": ["solid K₂SeO₃ (structure by analogy)", "solid K₂SeO₄ from the Materials Project", "solid K₂Se₂O₅ from the Materials Project"]}, "opposite_growth": {"chemical_potentials_from_elements_at_0_K_eV": {"K": -2.75, "Cd": -1.16}, "in_equilibrium_with": ["solid CdSeO₃ from the Materials Project", "solid CdO from the Materials Project", "solid CdSe from the Materials Project"], "adds_to_formation_energy_eV": 0.74}, "unpaired_electrons": {"0": 1, "-1": 0}}, "structure": {"cell": {"a": 5.699, "c": 18.914}, "sites": [["K", "6c", 0, 0, 0.196], ["Cd", "3a", 0, 0, 0], ["Se", "6c", 0, 0, 0.3762], ["O", "18h", 0.1561, 0.8439, 0.5861]], "relaxed_in": "r²SCAN", "starting_structure": "a measured one from the Crystallography Open Database"}, "ground_state": {"method": "r²SCAN", "program": "our DFT code", "energy_above_hull_meV_per_atom": 0, "magnetic_order": "none"}, "notes_on_the_results": {"notes": ["Aligned by the mean electrostatic potential, HSE06's valence-band top lies 0.63 eV below r²SCAN's, and its conduction-band bottom 0.37 eV above r²SCAN's, whose gap is 4.46 eV with the supercell's settings. Unless it is said below, a deep level stays put while those edges move, so its depth changes by that edge's shift.", "At the level (0/−1) the hole is localised on and around one O (one with 4 K and 1 Se neighbours). Its energy is taken from the orbital that it empties, in the distorted cell with that orbital filled, since r²SCAN would spread it out, and moves with the valence-band top from r²SCAN to HSE06. In our tests holes that spread this far over their neighbours came out 0.2 to 0.3 eV too deep in a cell of the usual size. It isn't known whether the defect can turn positive, since no starting structure put a second hole into the first one's distortion.", "At a charge of −1, it has 6 O at 2.63 Å, where Cd had 6 O at 2.32 Å. At a charge of 0 the defect has the localised hole. 26% of its orbital is on one O, with 25% on one Se and 40% in all on two more O nearby. The first O's bond to Se, of 1.67 Å, shortens by 0.03 Å, and its 4 bonds to K, of 2.63 to 2.94 Å, lengthen by between 0.02 and 0.16 Å.", "The following capture's numbers are only for information, and aren't settled, since the carrier is loosely trapped, and in GaN such a one's emission came out 0.8 eV too low. At a charge of 0 the defect can capture an electron from the conduction-band bottom, which frees 4.10 eV. The atoms then move, by 3.9 amu^½ Å in mass-weighted distance, and give 1.15 eV to phonons, so the emission peaks at 2.94 eV. Of that relaxation, 0.38 eV is the correction for the cell's size, mostly for the ions' polarisation beyond it. The motion and its forces are only those within the cell. By the forces that set off that motion, the phonons' mean energy is 61 meV, and so the Huang–Rhys factor is 19. That makes the band 0.62 eV wide at half its height in the cold, and 0.69 eV at 300 K. The two states' parabolas cross 1.9 eV up, which is the classical barrier to capture without light. Any error in HSE06's gap passes into these energies.", "By this method a hole also traps itself in the perfect crystal, by 0.87 eV, so no more than the rest of its depth binds it to the defect.", "With the Fermi level at the valence-band top, the formation energy is 3.50 eV at a charge of +1. By these runs that charge is never stable, and in a larger cell the defect may not keep it.", "O₂ is taken as no richer than at 1000 K and 1 bar, and all else is at 0 K. With the Fermi level less than 2.54 eV below the conduction-band bottom its energy is below zero, so it would form until it had pushed the Fermi level back. The supercell's shape and volume were held, and the strain around this K reaches its images, so the formation energies may be too high or too low.", "Only the nearest neighbours are listed, so longer bonds may be left out. HSE06 often makes so wide a gap too narrow, by a few tenths of an eV or, in the widest, by over 2 eV, so levels may lie further from one edge or both than is given, and one just inside the true gap may be missed. The edges' error also passes into the formation energies of charged states, and of those with a shallow or localised carrier."]}, "run_times": {"this_property": ["Our DFT code, r²SCAN single point (11 atoms, 4×4×4 k-mesh): 6 s on 4 vCPUs (Intel Xeon).", "Our DFT code, HSE06 single point with band energies (11 atoms, 36 k-points, bands at 3 k-points): 32 s on 16 vCPUs (Intel Xeon).", "Our DFT code, r²SCAN single point with band energies (11 atoms, 100 k-points, bands at 4 k-points): 9 s on 4 vCPUs (Intel Xeon).", "Our DFT code, r²SCAN DFPT Γ-point phonons, permittivity and Born charges with their ground state (11 atoms, 4×4×4 k-mesh, further k-points of its own for the field's response): 27 s on 16 vCPUs (Intel Xeon).", "pydefect, finite-size charge corrections, 12 runs: 2 to 3 s each on 4 vCPUs, summing to 27 s.", "Its runs, timed or not, include those on the perfect crystal, and any on an element, but not those behind its hull of competing phases."]}}